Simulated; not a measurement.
{"formula": "Na3ScCl6", "space_group": "P2_1/c", "property": "electric field gradients and quadrupole couplings", "method": {"name": "r²SCAN", "program": "dft", "known_error": "In our tests on 74 crystals, 83 quadrupole couplings of various elements lay typically 10% from the measured ones, and within 25% four times in five, though small ones can be far off."}, "notes": ["The gradients are for atoms at rest. Vzz is the tensor's principal value of largest size. A coupling is the size of eQVzz/h, for the isotope's tabulated quadrupole moment Q (Stone, IAEA, INDC(NDS)-0833, 2021). A site's number counts its element's sites in the structure's order.", "The remaining notes are on the crystal's structure and ground state.", "The gap of a halide in r²SCAN is typically 25 to 35% too narrow, by our tests."], "caution": "Some of these results are doubtful; see the notes after them.", "structure": {"cell": {"a": 6.653, "b": 7.142, "c": 11.884, "beta": 123.66}, "sites": [["Na", "2a", 0, 0, 0], ["Na", "4e", 0.2127, 0.086, 0.7455], ["Sc", "2d", 0.5, 0, 0.5], ["Cl", "4e", 0.1306, 0.1774, 0.4354], ["Cl", "4e", 0.2601, 0.7036, 0.4255], ["Cl", "4e", 0.4037, 0.0531, 0.2665]], "relaxed_in": "r²SCAN", "starting_structure": "a calculated one from the Materials Project"}, "values": {"sites": {"Na1": {"Vzz_1e21_V_per_m2": 0.26, "asymmetry": 0.49, "isotope": "23Na", "quadrupole_coupling_size_MHz": 0.651, "highest_NQR_line_MHz": 0.339}, "Na2": {"Vzz_1e21_V_per_m2": -0.49, "asymmetry": 0.93, "isotope": "23Na", "quadrupole_coupling_size_MHz": 1.22, "highest_NQR_line_MHz": 0.693}, "Sc": {"Vzz_1e21_V_per_m2": -0.54, "asymmetry": 0.31, "isotope": "45Sc", "quadrupole_coupling_size_MHz": 2.86, "highest_NQR_line_MHz": 0.606}, "Cl1": {"Vzz_1e21_V_per_m2": 4.61, "asymmetry": 0.17, "Vzz_axis": "towards a neighbouring Sc", "isotope": "35Cl", "quadrupole_coupling_size_MHz": 9.1, "highest_NQR_line_MHz": 4.57}, "Cl2": {"Vzz_1e21_V_per_m2": 5.68, "asymmetry": 0.25, "Vzz_axis": "towards a neighbouring Sc", "isotope": "35Cl", "quadrupole_coupling_size_MHz": 11.2, "highest_NQR_line_MHz": 5.67}, "Cl3": {"Vzz_1e21_V_per_m2": 5.09, "asymmetry": 0.58, "Vzz_axis": "towards a neighbouring Sc", "isotope": "35Cl", "quadrupole_coupling_size_MHz": 10.1, "highest_NQR_line_MHz": 5.3}}}, "ground_state": {"method": "r²SCAN", "program": "dft", "energy_above_hull_meV_per_atom": 0, "magnetic_order": "none"}, "notes_on_the_results": {"notes": ["By Löwdin's projections, Cl1's p orbital along the axis of Vzz holds 1.81 electrons, and the two across it 1.91 each on average; Cl2's p orbital along the axis of Vzz holds 1.81 electrons, and the two across it 1.91 each on average; Cl3's p orbital along the axis of Vzz holds 1.81 electrons, and the two across it 1.91 each on average. These counts move charge from anions to cations, so they compare only between sites with like neighbours, and to about 0.03 electron. In our tests an imbalance of under 0.2 electron followed the gradient poorly.", "Where the asymmetry is near 1, Vzz's sign and axis say little."]}, "run_times": {"this_property": ["r²SCAN single point with electric field gradients (20 atoms, 90 k-points): 9 s on 16 vCPUs (AMD EPYC).", "r²SCAN single point (20 atoms, 90 k-points): 14 s on 16 vCPUs (AMD EPYC).", "Together these used 6.1 vCPU-minutes."]}}